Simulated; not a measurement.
{"formula": "NbNi8RhAl2", "space_group": "P4/mmm", "property": "relaxed structure and formation energy", "method": {"name": "r²SCAN", "program": "dft", "known_error": "On magnetic metals in our tests, it missed measured formation enthalpies by 0.08 eV per atom and volumes by 2% on average. Its competing phases and elements may have used any of our builds. Put on one zero, their energies agreed within 0.13 meV per atom in nine of ten, but about one magnetic run in fifty ended in another state."}, "notes": ["A learned potential took the relaxation's first steps, and DFT finished it. No distortion of lower symmetry was looked for, except any that an order of spins or orbitals brings, so the crystal may be unstable against one.", "The hull is built from a list of measured and predicted phases of these elements, in the same method. Most of those were relaxed by a learned potential and then loosely by DFT, which in a few left the potential's cell as it was.", "In our tests the cohesive energies of 22 transition metals missed by 0.4 eV per atom on average, and a compound carries its elements' errors in proportion.", "The states at the Fermi level are averaged over about 0.1 eV.", "A label such as Ni1 counts that element's sites, in the structure's order.", "The formation energy is relative to bcc Nb, ferromagnetic fcc Ni, fcc Rh and fcc Al.", "Our list of phases has no other structure of this formula, so none was compared."], "caution": "Some of these results are doubtful; see the notes after them.", "values": {"formation_energy_eV_per_atom": -0.409, "energy_above_hull_meV_per_atom": 34, "cohesive_energy_eV_per_atom": 5.1, "band_gap_eV": 0.0, "states_at_fermi_level_per_eV_per_atom": 0.65, "unenhanced_sommerfeld_coefficient_mJ_per_K2_per_mol_of_atoms": 1.52, "density_g_per_cm3": 8.55, "volume_Å3_per_atom": 11.64, "magnetic_order": "ferromagnetic", "kind_of_order_is_decided_in_this_method": false, "net_moment_μB_per_formula_unit": 1.62, "dimensions_of_bonding": 3, "is_polar": false, "nearest_neighbours_Å": {"Ni–Al": 2.48, "Ni–Ni": 2.48, "Nb–Rh": 2.56}, "neighbours": {"Nb": "4 Rh at 2.56 Å and 8 Ni at 2.63 Å [cuboctahedron]", "Ni1": "4 Al at 2.48 Å and 8 Ni (4 at 2.48 and 4 at 2.56 Å) [cuboctahedron]", "Ni2": "8 Ni (4 at 2.48 and 4 at 2.49 Å) and 4 Al at 2.56 Å [cuboctahedron]", "Ni3": "6 Ni (2 at 2.49 and 4 at 2.56 Å), 2 Al at 2.50 Å, 2 Nb at 2.63 Å and 2 Rh at 2.63 Å [cuboctahedron]", "Rh": "4 Nb at 2.56 Å and 8 Ni at 2.63 Å [cuboctahedron]", "Al": "12 Ni (4 at 2.48, 4 at 2.50 and 4 at 2.56 Å) [cuboctahedron]"}, "shortest_distances_of_other_pairs_Å": {"Al–Al": 3.38, "Nb–Nb": 3.62, "Rh–Rh": 3.62, "Nb–Al": 3.63}, "lowest_mixture_of_other_formulas": [{"formula": "NbNi6Al", "space_group": "P4/mmm", "share_of_atoms": 0.667, "formation_energy_eV_per_atom": -0.372, "structure_is_from": "Alexandria"}, {"formula": "RhAl", "space_group": "Pm-3m", "share_of_atoms": 0.167, "formation_energy_eV_per_atom": -1.167, "structure_is_from": "the Materials Project"}, {"formula": "Ni", "share_of_atoms": 0.167}], "energy_above_that_mixture_meV_per_atom": 34}, "structure": {"cell": {"a": 3.623, "c": 10.64}, "sites": [["Nb", "1a", 0, 0, 0], ["Ni", "2e", 0, 0.5, 0.5], ["Ni", "2h", 0.5, 0.5, 0.3404], ["Ni", "4i", 0, 0.5, 0.1792], ["Rh", "1c", 0.5, 0.5, 0], ["Al", "2g", 0, 0, 0.341]], "relaxed_in": "r²SCAN", "before_relaxation": {"source": "a calculated one, made by putting other elements into a structure from the Materials Project or the Crystallography Open Database and relaxing it with the learned potential PET-OMat", "space_group": "P4/mmm", "cell": {"a": 3.667, "c": 10.66}, "sites": [["Nb", "1a", 0, 0, 0], ["Ni", "2e", 0, 0.5, 0.5], ["Ni", "2h", 0.5, 0.5, 0.3399], ["Ni", "4i", 0, 0.5, 0.1788], ["Rh", "1c", 0.5, 0.5, 0], ["Al", "2g", 0, 0, 0.341]]}}, "notes_on_the_results": {"notes": ["The magnetic order is undecided, since the lowest states are too close to rank with confidence. DFT often gives a metal weak moments that the real one lacks, so this one's may not be real."]}, "run_times": {"relaxation_and_ground_state": ["The learned potential PET-OMat, first guess at the structure, which DFT may not use (12 atoms): 9 s on 4 vCPUs (AMD EPYC).", "r²SCAN single point, 6 runs: from 10 s (12 atoms, 100 k-points, spin-polarised) to 1.7 min (24 atoms, 392 k-points, spin-polarised) on 4 vCPUs, summing to 3.1 min.", "r²SCAN single point, 6 runs (spin-polarised): from 10 s (12 atoms, 256 k-points, light settings) to 20 s (24 atoms, 128 k-points, light settings) on 16 vCPUs, summing to 88 s.", "r²SCAN relaxation, 2 runs (spin-polarised): 9 s (12 atoms, 256 k-points, 5 steps) and 47 s (24 atoms, 392 k-points, 4 steps) on 16 vCPUs (AMD EPYC).", "r²SCAN single point, 6 runs (spin-polarised, light settings): from 2.2 min (12 atoms, 256 k-points) to 13 min (24 atoms, 128 k-points) on 4 vCPUs, summing to 43 min.", "r²SCAN single point, 5 runs (24 atoms, 128 k-points, spin-polarised, light settings): 23 s to 3.0 min each on 16 vCPUs, summing to 9.5 min.", "r²SCAN single point with band energies (12 atoms, 784 k-points, bands at 164 k-points, spin-polarised): 4 s on one H100 GPU.", "Together these used 6.2 vCPU-hours and 4 s of an H100."]}}